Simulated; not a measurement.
{"formula": "ZrS2", "space_group": "R-3m", "property": "point defect", "of": {"defect": "Sc on Zr's site"}, "method": {"name": "r²SCAN+rVV10 supercell at one k-point, searched from several starting structures in PBEsol, corrected for its size, and set against HSE06's band edges", "program": "VASP 6.6.1, with our DFT code for the band edges and the permittivity, and pydefect 0.10.1 for the correction", "known_error": "Twenty-four acceptors' levels were 0.26 eV from measured ones on average, and mostly too deep; formation energies were 0.5 eV off for Schottky and Frenkel pairs, nearly all in halides, and a like calculation of neutral oxygen vacancies was 0.8 eV off."}, "notes": ["Charges from +1 to −1 were calculated, in a supercell of 48 atoms whose images lie 9.7 Å apart. There, at one mean-value k-point, away from Γ, VASP relaxed nine defect structures with PBEsol, and then, with r²SCAN+rVV10, the best at each charge that the defect held. A relaxation stops, often at its first step in the second functional, once it is predicted to gain under 4 meV more in the first or 8 meV in the second, and that gain is counted. One that runs out of steps may have up to 50 meV left. The size correction (after Kumagai and Oba) uses a static permittivity of 6 to 43 by axis.", "Where Sc has a partly filled d or f shell, its levels are less sure, since r²SCAN misplaces such a shell.", "Only the nearest neighbours are listed, so longer bonds may be left out.", "The remaining notes are on the crystal's structure and ground state.", "The gap in r²SCAN+rVV10 is typically 20 to 30% too narrow, by our tests."], "structure": {"cell": {"a": 3.676, "c": 35.553}, "sites": [["Zr", "6c", 0, 0, 0.0824], ["S", "6c", 0, 0, 0.2104], ["S", "6c", 0, 0, 0.3752]], "relaxed_in": "r²SCAN+rVV10", "starting_structure": "a calculated one from the Alexandria database"}, "values": {"host_band_gap_eV": 1.63, "stable_charges": [0, -1], "transition_levels": [{"charges": "0/-1", "above_valence_band_eV": 0.02, "below_conduction_band_eV": 1.61, "kind": "shallow acceptor"}], "formation_energy_with_fermi_level_at_valence_band_top_eV": {"+1": 1.57, "0": 1.44, "-1": 1.47}, "formation_energy_with_fermi_level_in_mid_gap_eV": 0.65, "growth_for_these_energies": {"favours_the_defect": "most", "chemical_potentials_from_elements_at_0_K_eV": {"Sc": -4.97, "Zr": -4.62}, "in_equilibrium_with": ["solid ZrS₃ from the Materials Project", "solid Sc₂S₃ from the Materials Project"]}}, "ground_state": {"method": "r²SCAN+rVV10", "program": "our DFT code", "energy_above_hull_meV_per_atom": 0, "magnetic_order": "none"}, "notes_on_the_results": {"notes": ["Aligned by the mean electrostatic potential, HSE06's valence-band top lies 0.31 eV below r²SCAN+rVV10's, and its conduction-band bottom 0.19 eV above r²SCAN+rVV10's, whose gap is 1.13 eV with the supercell's settings. Unless it is said below, a deep level stays put while those edges move, so its depth changes by that edge's shift.", "The level (0/−1) is shallow: no deeper state of its hole was found by a search that began in PBEsol, and a hydrogen-like model with a calculated band mass of 0.83 free-electron masses binds it by roughly 0.024 eV. No positive state was found to be stable in the gap (though the crossing (+1/−1) lies only 0.05 eV inside the valence band).", "At a charge of −1, it has 6 S at 2.58 Å, where Zr had 6 S at 2.57 Å.", "At a charge of +1 it or the atoms near it can rearrange, but the best such structure that was found misses being stable by 0.13 eV where it comes nearest: it has 6 S at 2.43 to 2.65 Å, where Zr had 6 S at 2.57 Å, and lies 0.4 Å off the site, and two S have formed a bond of 2.21 Å.", "With the Fermi level less than 0.17 eV below the conduction-band bottom its energy is below zero, so it would form until it had pushed the Fermi level back."]}, "run_times": {"this_property": ["Our DFT code, r²SCAN single point, 2 runs (6 atoms): 6 s (100 k-points) and 7 s (338 k-points) on 4 vCPUs (AMD EPYC).", "Our DFT code, r²SCAN single point with band energies, 3 runs (6 atoms, 100 k-points): from 5 s (bands at 8 k-points) to 9 s (bands at 61 k-points) on 4 vCPUs (AMD EPYC), summing to 20 s.", "Our DFT code, HSE06 single point with band energies, 2 runs (6 atoms, 121 k-points): 61 s (bands at 1 k-point) and 64 s (bands at 2 k-points) on 16 vCPUs (Intel Xeon).", "Our DFT code, r²SCAN single point with band energies (6 atoms, 128 k-points, bands at 4 k-points): 9 s on 4 vCPUs (Intel Xeon).", "Our DFT code, r²SCAN DFPT Γ-point phonons, permittivity and Born charges with their ground state (6 atoms, 121 k-points, 392-point k-mesh for the density and further k-points of its own for the field's response): 33 s on 16 vCPUs (Intel Xeon).", "pydefect, finite-size charge corrections, 12 runs: 2 s each on 4 vCPUs (Intel Xeon), summing to 24 s.", "Its runs, timed or not, include those on the perfect crystal, and any on an element, but not those behind its hull of competing phases."]}}